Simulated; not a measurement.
{"formula": "La2FePtO6", "space_group": "P-1", "property": "orbital make-up of the electronic states", "method": {"name": "r²SCAN+U (U = 2.5 eV on Fe), with Löwdin's projections of the states", "program": "our DFT code", "known_error": "In our tests on eleven compounds of Cr to Ni, VASP's U, which acts on other orbitals than our DFT code's, gave the d states 1 to 9 points more of the valence edge, in one made the lowest empty state another band's, and moved the d states' centre up by up to 0.4 eV and the anion's p down by up to 0.6 in the five where those were compared, while another choice of orbitals often changes a share by 10 to 60% of itself."}, "notes": ["Our DFT code projects the states on free atoms' orbitals, made orthogonal by Löwdin's method, and our own script averages over energy, so counts and shares are approximate.", "A shell's centre is the mean energy of the middle 80% of its filled states, over all its element's atoms, and its marks are the means around their 10% and 90% points. Its count includes its share of the bonds, so a formally empty shell has one too.", "What a shell has below the lowest energy that is counted, as in the 2s bands of N, O and F, is left out, so its count can be short.", "Energies are from the valence-band top, and states are counted down to −12 eV. A shell may have gaps between its marks, so its centre is a mean and needn't be a level. Weight in a distant band can pull a mark far out, and the centre too.", "The U lowers the filled states of the shell that it acts on and raises the empty ones, so these figures depend on its size.", "The shares of the highest filled and the lowest empty state are means over any states that are degenerate with them. Those within 0.3 eV can differ, since a flatter band nearby can outweigh that state.", "The rest of the states lies in shells that aren't named, such as most elements' outer s, or in no orbital, as between the atoms. Most metals' empty p shells aren't projected on, so their neighbours' counts and shares take in part of that weight.", "The d shell of La is wide enough to take in part of the neighbours' states, so its weight in the filled states can be too high.", "The f shell of La is empty in the free atom, so its count is mixed in from other states, and its weight in the filled states depends much on the projection.", "r²SCAN puts the empty f levels of La too low, so their share of the lowest empty states can be too high.", "These states are calculated without spin–orbit coupling, which would split Pt 5d.", "The remaining notes are on the crystal's structure and ground state.", "In our tests on oxides, the gap in r²SCAN with a U missed measured ones by 0.5 eV on average, and was about as often too wide as too narrow.", "r²SCAN+U can choose the wrong magnetic order, or give one to a crystal that really has none."], "caution": "The crystal's structure or ground state is in some doubt; see the notes after the results.", "structure": {"cell": {"a": 5.555, "b": 5.676, "c": 5.589, "alpha": 119.85, "beta": 118, "gamma": 91.24}, "sites": [["La", "2i", 0.246, 0.7603, 0.4983], ["Fe", "1a", 0, 0, 0], ["Pt", "1e", 0.5, 0.5, 0], ["O", "2i", 0.1872, 0.2073, 0.8951], ["O", "2i", 0.2464, 0.3513, 0.5144], ["O", "2i", 0.3238, 0.815, 0.1184]], "relaxed_in": "r²SCAN+U (U = 2.5 eV on Fe)", "starting_structure": "a calculated one from the Alexandria database"}, "values": {"filled_shells": {"La 5d": {"electrons_per_atom": 1.1, "centre_eV": -4.28, "lower_mark_eV": -6.6, "upper_mark_eV": -1.8}, "La 4f": {"electrons_per_atom": 0.2, "centre_eV": -3.34, "lower_mark_eV": -5.8, "upper_mark_eV": -1.4}, "Fe 3d": {"electrons_per_atom": 6.1, "centre_eV": -3.54, "lower_mark_eV": -6.3, "upper_mark_eV": -0.4}, "Pt 5d": {"electrons_per_atom": 7.6, "centre_eV": -4.45, "lower_mark_eV": -7.1, "upper_mark_eV": -1.2}, "O 2p": {"electrons_per_atom": 4.9, "centre_eV": -3.99, "lower_mark_eV": -6.7, "upper_mark_eV": -1.7}}, "shares_within_0.3_eV_of_the_valence_band_top_percent": {"Fe 3d": 78, "O 2p": 14, "Pt 5d": 4, "La 5d": 1, "La 4f": 1, "the rest": 1}, "shares_within_0.3_eV_of_the_conduction_band_bottom_percent": {"Pt 5d": 43, "O 2p": 30, "Fe 3d": 8, "La 5d": 3, "La 4f": 3, "the rest": 13}, "shares_of_the_highest_filled_state_percent": {"Fe 3d": 69, "O 2p": 21, "Pt 5d": 6, "La 5d": 1, "La 4f": 1, "the rest": 1}, "shares_of_the_lowest_empty_state_percent": {"Pt 5d": 42, "O 2p": 26, "Fe 3d": 14, "La 4f": 2, "La 5d": 2, "the rest": 13}}, "ground_state": {"method": "r²SCAN+U", "program": "our DFT code", "energy_above_hull_meV_per_atom": 82, "magnetic_order": "antiferromagnetic"}, "notes_on_the_results": {"notes": ["The remaining notes are on the crystal's structure and ground state.", "The electrons with a U may settle in several states, and this is the lowest that a search found in this cell."]}, "run_times": {"this_property": ["Our DFT code, r²SCAN+U single point with density of states (20 atoms, 75 k-points, 864-point k-mesh for the density of states, spin-polarised): 2.8 min on 16 vCPUs (AMD EPYC)."]}}